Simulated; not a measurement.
{"formula": "LaInO3", "space_group": "Pnma", "property": "point defect", "of": {"defect": "Mg on In's site"}, "method": {"name": "r²SCAN supercell at one k-point, searched from several starting structures in PBEsol, relaxed in VASP, given its energies by single points in our DFT code, corrected for its size, and set against HSE06's band edges", "program": "VASP 6.6.1 for the supercells' structures, with our DFT code for their energies, our DFT code for the band edges and the permittivity, and pydefect 0.10.1 for the correction", "known_error": "Twenty-four acceptors' levels were 0.26 eV from measured ones on average, and mostly too deep, and localised holes were up to 0.8 eV too deep; formation energies were 0.5 eV off for Schottky and Frenkel pairs, nearly all in halides, and a like calculation of neutral oxygen vacancies was 0.8 eV off. All those tests but the oxygen vacancies' had VASP's energies for the supercells, and not our DFT code's. The cells weren't relaxed again in our DFT code, which would usually change the energies only slightly. A capture's relaxation and emission peak are more sensitive to that."}, "notes": ["Charges from +3 to −1 were calculated, in a supercell of 80 atoms whose images lie 11.5 Å apart. There, at one mean-value k-point, away from Γ, VASP relaxed 13 defect structures with PBEsol, and then, with r²SCAN, the best at each charge that the defect held. A relaxation stops, often at its first step in the second functional, once it is predicted to gain under 4 meV more in the first or 8 meV in the second, and that gain is counted. One that runs out of steps may have up to 50 meV left. The size correction (after Kumagai and Oba) uses a static permittivity of 22 to 28 by axis.", "The remaining notes are on the crystal's structure and ground state.", "The gap in r²SCAN is typically 20 to 30% too narrow, by our tests."], "caution": "Some of these results are doubtful; see the notes after them.", "structure": {"cell": {"a": 5.95, "b": 8.251, "c": 5.735}, "sites": [["La", "4c", 0.0533, 0.25, 0.4845], ["In", "4a", 0, 0, 0], ["O", "4c", 0.4552, 0.25, 0.6129], ["O", "8d", 0.1983, 0.5597, 0.696]], "relaxed_in": "r²SCAN", "starting_structure": "a measured one from the Crystallography Open Database"}, "values": {"host_band_gap_eV": 4.3, "stable_charges": [1, 0, -1], "transition_levels": [{"charges": "+1/0", "above_valence_band_eV": null, "below_conduction_band_eV": null}, {"charges": "0/-1", "above_valence_band_eV": 0.61, "below_conduction_band_eV": 3.7, "kind": "hole localised at the defect"}], "formation_energy_with_fermi_level_at_valence_band_top_eV": {"+1": null, "0": 1.64, "-1": 2.25}, "formation_energy_with_fermi_level_in_mid_gap_eV": 0.1, "growth_for_these_energies": {"favours_the_defect": "most", "chemical_potentials_from_elements_at_0_K_eV": {"Mg": -4.85, "In": -3.13}, "in_equilibrium_with": ["O₂ gas at 1000 K and 1 bar", "solid La₂O₃ from the Materials Project", "solid MgO from the Materials Project"]}, "unpaired_electrons": {"+1": null, "0": 1, "-1": 0}, "capture_of_a_carrier": {"charge_before": 0, "captures": "electron", "zero_phonon_line_eV": 3.7, "relaxation_energy_eV": 0.91, "mean_phonon_energy_meV": 46, "huang_rhys_factor": 19.7, "classical_barrier_to_nonradiative_capture_eV": 2.12, "emission_peak_if_radiative_eV": 2.78, "emission_width_at_300_K_eV": 0.57}}, "ground_state": {"method": "r²SCAN", "program": "our DFT code", "energy_above_hull_meV_per_atom": 0, "magnetic_order": "none"}, "notes_on_the_results": {"notes": ["Aligned by the mean electrostatic potential, HSE06's valence-band top lies 0.64 eV below r²SCAN's, and its conduction-band bottom 0.16 eV above r²SCAN's, whose gap is 3.51 eV with the supercell's settings. Unless it is said below, a deep level stays put while those edges move, so its depth changes by that edge's shift.", "The formation energies and levels are from single points in our DFT code with r²SCAN, at the same k-point, on the structures that VASP relaxed: the perfect cell's and the defect's at charges of +2, +1, 0 and −1, and also as the trapped hole distorts it. The elements' energies are our DFT code's too, as the chemical potentials are. The structures, the spins, the orbitals that decide which states count and the relaxation that follows a capture are VASP's. So are r²SCAN's own gap and band edges above, and the energy by which the perfect crystal traps a carrier, which therefore compares only roughly with the energies here. Any other structure's energy is VASP's, plus the two codes' difference at the nearest of those charges.", "The level (+1/0) isn't settled, since if the localised hole comes out too deep, it comes out too near the valence band. At the level (0/−1) the hole is localised on a single O (one with 1 In, 3 La and 1 Mg neighbours). Its energy is taken from the orbital that it empties, in the distorted cell with that orbital filled, since r²SCAN would spread it out, and moves with the valence-band top from r²SCAN to HSE06.", "At a charge of −1, it has 6 O at 2.11 to 2.15 Å, where In had 6 O at 2.17 Å. At a charge of +1, it has 6 O at 1.97 to 2.18 Å, where In had 6 O at 2.17 Å, and lies 0.3 Å off the site, and one O atom has moved 1.0 Å off its site. At a charge of 0 the defect has the localised hole. 66% of its orbital is on one O, with 7% on another O nearby. The first O's bond to Mg, of 2.13 Å, lengthens by 0.02 Å, its bond to In, of 2.18 Å, lengthens by 0.10 Å, and its 3 bonds to La, of 2.34 to 3.33 Å, change by between −0.05 and +0.18 Å.", "At a charge of 0 the defect can capture an electron from the conduction-band bottom, which frees 3.70 eV. The atoms then move, by 2.8 amu^½ Å in mass-weighted distance, and give 0.91 eV to phonons, so the emission peaks at 2.78 eV. Of that relaxation, 0.33 eV is the correction for the cell's size, mostly for the ions' polarisation beyond it. The motion and its forces are only those within the cell. By the forces that set off that motion, the phonons' mean energy is 46 meV, and so the Huang–Rhys factor is 20. That makes the band 0.48 eV wide at half its height in the cold, and 0.57 eV at 300 K. The two states' parabolas cross 2.1 eV up, which is the classical barrier to capture without light. Any error in HSE06's gap passes into these energies. Stiff modes rule the phonons' mean energy, so the Huang–Rhys factor is a lower bound. In our tests in GaN, this method's emission peaks were 0.15 to 0.9 eV too low.", "By this method a hole also traps itself in the perfect crystal, by 0.24 eV, so no more than the rest of its depth binds it to the defect.", "O₂ is taken as no richer than at 1000 K and 1 bar, and all else is at 0 K. With the Fermi level less than 2.06 eV below the conduction-band bottom its energy is below zero, so it would form until it had pushed the Fermi level back.", "The charge 0 is stable by only 0.05 eV, which is within this method's error, so it may not be stable at all. This Mg has no valence electron left to give once the defect's charge is −1, so at +1 the further holes are on the host's atoms, some of which may have formed a new bond. Only the nearest neighbours are listed, so longer bonds may be left out. HSE06 often makes so wide a gap too narrow, by a few tenths of an eV or, in the widest, by over 2 eV, so levels may lie further from one edge or both than is given, and one just inside the true gap may be missed. The edges' error also passes into the formation energies of charged states, and of those with a shallow or localised carrier.", "With two or more holes, this defect may have a lower structure than the search found, since two O atoms can then bond, and not every pair was tried. So the values that this is likeliest to change aren't given, and the others are for the structures that were found.", "The remaining notes are on the crystal's structure and ground state.", "Only estimates put some other structures of this formula higher, so one may still be lower. They rest partly on a stored DFT result in our DFT code's r²SCAN, and partly on structures that a learned potential relaxed, and DFT didn't."]}, "run_times": {"this_property": ["Our DFT code, r²SCAN single point, 7 runs: from 11 s (20 atoms, 36 k-points) to 85 s (80 atoms, 1 k-point, spin-polarised) on 4 vCPUs (Intel Xeon), summing to 5.3 min.", "Our DFT code, HSE06 single point with band energies (20 atoms, 24 k-points, bands at 2 k-points): 52 s on 16 vCPUs (AMD EPYC).", "Our DFT code, r²SCAN single point with band energies, 2 runs (20 atoms, 64 k-points): 9 s (bands at 4 k-points) and 22 s (bands at 14 k-points) on 4 vCPUs.", "Our DFT code, r²SCAN DFPT Γ-point phonons, permittivity and Born charges with their ground state (20 atoms, 36 k-points, further k-points of its own for the field's response): 1.9 min on 4 vCPUs (AMD EPYC 9R45).", "pydefect, finite-size charge corrections, 22 runs: 2 to 4 s each on 4 vCPUs (AMD EPYC), summing to 58 s.", "Its runs, timed or not, include those on the perfect crystal, and any on an element, but not those behind its hull of competing phases."]}}